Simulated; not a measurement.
{"formula": "BaFeSi4O10", "space_group": "P4/ncc", "property": "relaxed structure and ground state", "method": {"name": "r²SCAN", "program": "dft", "in_general": "The crystal is relaxed with density functional theory in a plane-wave PAW code, using r²SCAN, a meta-GGA functional, with spin. DFT starts from a learned potential's guess (PET-MAD or PET-OMat) where that lies near the starting structure, and from the starting structure too where the guess goes far. A few collinear magnetic orders are tried wherever a moment survives, and the relaxation keeps the starting symmetry unless such an order lowers it. All this is at 0 K, for perfectly ordered crystals, without zero-point energy, spin–orbit coupling, a Hubbard U or long-range dispersion forces."}, "structure": {"origin_choice": 2, "cell": {"a": 7.531, "c": 16.211}, "sites": [["Ba", "4b", 0.75, 0.25, 0], ["Fe", "4c", 0.25, 0.25, 0.092], ["Si", "16g", 0.0173, 0.0659, 0.3454], ["O", "8f", 0.5288, 0.4712, 0.25], ["O", "16g", 0.0026, 0.2207, 0.863], ["O", "16g", 0.0251, 0.1139, 0.0905]], "relaxed_in": "r²SCAN", "starting_structure": "a measured one from the Crystallography Open Database", "before_relaxation": {"space_group": "P4/ncc", "origin_choice": 2, "cell": {"a": 7.516, "c": 16.077}, "sites": [["Ba", "4b", 0.75, 0.25, 0], ["Fe", "4c", 0.25, 0.25, 0.092], ["Si", "16g", 0.0191, 0.0646, 0.3452], ["O", "8f", 0.5258, 0.4742, 0.25], ["O", "16g", 0.0025, 0.2223, 0.8623], ["O", "16g", 0.0254, 0.1085, 0.09]]}}, "values": {"volume_Å3_per_atom": 14.37, "density_g_per_cm3": 3.36, "formation_energy_eV_per_atom": -2.886, "cohesive_energy_eV_per_atom": 6.25, "band_gap_eV": 2.1, "least_direct_gap_eV": 2.1, "magnetic_order": "antiferromagnetic", "net_spin_moment_μB_per_formula_unit": 0.0, "largest_atomic_spin_moment_μB": 3.42}, "measured": ["Measured at an unlisted temperature: a = 7.516 Å and c = 16.077 Å (Hazen and Burnham, American Mineralogist 59, 1166, 1974; COD 9000418). The relaxed volume is 1.2% larger. In the measured cell, the relaxed fractional coordinates put every atom within 0.05 Å of its measured place."], "notes_on_the_results": {"notes": ["Relaxed BaFeSi₄O₁₀: space group P4/ncc, 64 atoms in the primitive cell, 14.37 Å³ per atom, 3.36 g/cm³", "Neighbours: Ba has 8 O (4 at 2.74 and 4 at 2.93 Å) [4 more O at 3.54 Å]. Fe has 4 O at 1.98 Å [FeO₄ square]. Si has 4 O at 1.59 to 1.64 Å [SiO₄ tetrahedron, angles 106 to 115°]. O1 has 2 Si at 1.61 Å (177° apart). O2 has 2 Si at 1.63 and 1.64 Å (151° apart) and 1 Ba at 2.93 Å. O3 has 1 Si at 1.59 Å, 1 Fe at 1.98 Å (Si–O–Fe 133°) and 1 Ba at 2.74 Å. The shortest Si–Si distance is 3.16 Å, Fe–Si 3.28 Å and Ba–Si 3.50 Å.", "Formation energy: −2.886 eV per atom, from bcc Ba (space group Im-3m), ferromagnetic bcc Fe (space group Im-3m), Si (space group Fd-3m) and O₂ molecules.", "Magnetism: undecided, since the lowest states are too close to rank with confidence. One has a net moment of 4.0 μB per formula unit, and the results here are for another, which is antiferromagnetic, with no net moment. Spins are parallel out to 6.10 Å, and opposed in all of the Fe–Fe pairs at 7.39 Å and in none at 7.53 Å. The spins form (001) layers 3.0 to 5.1 Å apart, two up and two down. The moments within atomic spheres, whose radii are about 0.4 of each atom's shortest bond and so grow with it, are Fe ±3.42, O3 ±0.05 μB. With these spins parallel, the net moment is 4.00 μB per formula unit, which counts the spin outside the spheres too.", "This is the lowest state found from seven collinear starts. On the structure relaxed from parallel spins, rougher runs with fewer k-points give the states these energies in meV per Fe, by the share of Fe–Fe pairs that are opposed: this order (none at 6.10 Å and all at 7.39 Å), −0.2; half at 6.10 Å and half at 7.39 Å, −0.1; parallel, 0; all at 6.10 Å and all at 7.39 Å, +0.1. With the full k-points, and relaxed only where that promised a gain, this state lies 0.2 meV per Fe below parallel spins. Relaxing this order promised next to no gain, so its structure is the one to which the parallel start relaxed. The list leaves out further states, from +0.2 up.", "Band gap (r²SCAN): 2.10 eV, direct, at a point near k = (0.38, 0.21, 0.25). The valence bands are as high at A, to within 0.01 eV. The conduction bands are as low at X, to within 0.01 eV. Here k is in the reciprocal axes of the conventional cell."]}, "run_times": {"this_calculation": ["The learned potential PET-OMat, first guess at the structure, which DFT may not use (64 atoms): 10 s on 4 vCPUs (AMD EPYC).", "r²SCAN single point, 9 runs (spin-polarised): from 11 s (64 atoms, 8 k-points, light settings) to 53 s (64 atoms, 75 k-points) on 16 vCPUs (AMD EPYC), summing to 3.3 min.", "r²SCAN single point (64 atoms, 8 k-points, light settings): 14 s on 4 vCPUs (AMD EPYC).", "r²SCAN relaxation (64 atoms, 18 k-points, spin-polarised, 6 steps): 29 s on 16 vCPUs (AMD EPYC).", "r²SCAN single point with band energies, 2 runs (64 atoms, 75 k-points, spin-polarised): 50 s (bands at 18 k-points) and 65 s (bands at 34 k-points) on 16 vCPUs (AMD EPYC).", "Together these used 93 vCPU-minutes."]}}